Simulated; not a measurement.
{"formula": "C26H22N4O10Zn2", "space_group": "P-1", "property": "Bader charges", "method": {"name": "r²SCAN+rVV10, with Bader's analysis of the density", "program": "our DFT code", "known_error": "In our tests on over 100 crystals, our DFT code's and VASP's mean charges of an element differed by 0.01 e in the median, and by about 0.3 e at most, in perchlorates, where our DFT code's match a calculation with all the electrons."}, "notes": ["Sites are numbered by element in the order of the structure's list, and are given only where an element's atoms differ by 0.05 e or more.", "A Bader charge is not an oxidation state: in a salt it's usually smaller, and in an alloy it also counts how the atoms share the space.", "Our own script averages the atoms' charges, and gives any maximum of the density on a bond between two like atoms of a non-metal or metalloid to those atoms.", "The remaining notes are on the crystal's structure and ground state.", "The gap in r²SCAN+rVV10 is typically 20 to 30% too narrow, by our tests."], "values": {"mean_charges_e": {"N": -1.34, "H": 0.1, "Zn": 1.36, "C": 0.5, "O": -1.25}, "charges_of_unlike_sites_e": {"H1": 0.13, "H2": 0.16, "H3": 0.1, "H4": 0.1, "H5": 0.05, "H6": 0.03, "H7": 0.11, "H8": 0.19, "H9": 0.06, "H10": 0.08, "H11": 0.07, "C1": 0.43, "C2": 0.35, "C3": 1.68, "C4": 0.42, "C5": 0.0, "C6": 1.69, "C7": 1.04, "C8": -0.01, "C9": 0.0, "C10": 0.35, "C11": 0.56, "C12": -0.02, "C13": -0.02, "O1": -1.29, "O2": -1.26, "O3": -1.17, "O4": -1.26, "O5": -1.26}, "mean_basin_volumes_Å3": {"N": 12.8, "H": 6.0, "Zn": 10.7, "C": 9.2, "O": 16.0}}, "structure": {"cell": {"a": 8.038, "b": 8.299, "c": 10.092, "alpha": 101.07, "beta": 99.79, "gamma": 106.09}, "sites": [["N", "2i", 0.162, 0.2353, 0.4088], ["N", "2i", 0.2879, 0.0518, 0.4744], ["H", "2i", 0.071, 0.9545, 0.734], ["H", "2i", 0.0867, 0.8145, 0.3526], ["H", "2i", 0.0844, 0.8752, 0.9864], ["H", "2i", 0.113, 0.4392, 0.8968], ["H", "2i", 0.1699, 0.0716, 0.1221], ["H", "2i", 0.3007, 0.9306, 0.0958], ["H", "2i", 0.3648, 0.8533, 0.5356], ["H", "2i", 0.4161, 0.3242, 0.5567], ["H", "2i", 0.419, 0.2378, 0.7916], ["H", "2i", 0.4705, 0.2015, 0.2143], ["H", "2i", 0.4794, 0.0638, 0.6464], ["Zn", "2i", 0.1617, 0.467, 0.3902], ["C", "2i", 0.0527, 0.0701, 0.34], ["C", "2i", 0.1301, 0.9543, 0.3798], ["C", "2i", 0.2119, 0.5566, 0.68], ["C", "2i", 0.2029, 0.9821, 0.0449], ["C", "2i", 0.2421, 0.5382, 0.926], ["C", "2i", 0.2619, 0.5169, 0.1712], ["C", "2i", 0.3027, 0.2202, 0.489], ["C", "2i", 0.3129, 0.6138, 0.8276], ["C", "2i", 0.3392, 0.5923, 0.0639], ["C", "2i", 0.4252, 0.9891, 0.5386], ["C", "2i", 0.4276, 0.1993, 0.996], ["C", "2i", 0.4783, 0.7442, 0.8654], ["C", "2i", 0.5036, 0.7216, 0.102], ["O", "2i", 0.0497, 0.462, 0.6504], ["O", "2i", 0.1356, 0.3793, 0.1382], ["O", "2i", 0.2713, 0.0688, 0.9467], ["O", "2i", 0.2919, 0.6007, 0.5885], ["O", "2i", 0.3289, 0.6045, 0.2992]], "relaxed_in": "r²SCAN+rVV10", "starting_structure": "a measured one from the Crystallography Open Database"}, "ground_state": {"method": "r²SCAN+rVV10", "program": "our DFT code", "energy_above_hull_meV_per_atom": 203, "magnetic_order": "none"}, "notes_on_the_results": {"notes": ["The basins leave out 2% of the cell, where the density is under 0.001 electrons per bohr³."]}, "run_times": {"this_property": ["Our DFT code, r²SCAN+rVV10 single point with Bader charges (64 atoms, 72 k-points): 65 s on 16 vCPUs (AMD EPYC)."]}}